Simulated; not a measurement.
{"formula": "Cr2Pd6Cu", "space_group": "Fmmm", "property": "plasma frequency and Fermi velocity", "method": {"name": "r²SCAN", "program": "The DFT code and BoltzTraP2 26.3.1", "known_error": "In our tests on 28 metals, its plasma frequencies missed the measured ones by 13% in the median and were mostly too high, most of all in the magnets Fe and FeSn, at 1.7 and 2.6 times the measured."}, "notes": ["BoltzTraP2 interpolated the bands from 6552 irreducible k-points. The sums over the Fermi surface are at 300 K, without spin–orbit coupling. The plasma frequency is Drude's, unscreened. All electrons are taken to have one mean free path λ, which isn't calculated. Correlations that make electrons heavier are left out.", "These are the figures of the magnetic order that is given, and can change much with that order.", "The remaining notes are on the crystal's structure and ground state.", "r²SCAN puts the magnetic metals Cr, Fe and Co too low in energy beside many of their compounds, so one that has been made can seem unstable, most of all where that element is among its competing phases.", "r²SCAN can give a metal moments that are too large, or that the real one lacks, and can choose the wrong order."], "values": {"plasma_frequency_eV": 3.03, "rms_fermi_velocity_1e5_m_per_s": 2.52, "resistivity_times_mean_free_path_1e-16_ohm_m2": 16.0, "lowest_plasma_frequency_eV": 2.85, "highest_plasma_frequency_eV": 3.35, "resistivity_times_mean_free_path_along_best_axis_1e-16_ohm_m2": 13.6, "resistivity_times_mean_free_path_along_worst_axis_1e-16_ohm_m2": 17.7}, "structure": {"cell": {"a": 3.918, "b": 11.21, "c": 11.745}, "sites": [["Cr", "8i", 0, 0, 0.3357], ["Pd", "8h", 0, 0.3403, 0], ["Pd", "16m", 0, 0.1596, 0.1662], ["Cu", "4a", 0, 0, 0]], "relaxed_in": "r²SCAN", "starting_structure": "a calculated one from the Alexandria database"}, "ground_state": {"method": "r²SCAN", "program": "dft", "energy_above_hull_meV_per_atom": 10, "magnetic_order": "antiferromagnetic"}, "notes_on_the_results": {"notes": ["The plasma frequency is 3.35 eV along c, 2.87 along a and 2.85 along b, with a root mean square of 3.03. On their own k-mesh, these sums have 0.79 states per eV and atom at the Fermi level.", "The resistivity times λ is 13.6 × 10⁻¹⁶ Ω m² along c, 17.6 along a and 17.7 along b, with a harmonic mean of 16.0."]}, "run_times": {"this_property": ["r²SCAN single point with band energies, 53 runs (18 atoms, 324 k-points, spin-polarised): from 35 s (bands at 60 k-points) to 4.1 min (bands at 262 k-points) on 16 vCPUs, summing to 71 min.", "BoltzTraP2, band interpolation and Boltzmann transport, 5 runs (18 atoms): from 8 s (24 bands, 60 irreducible k-points) to 46 s (26 bands, 2,500 irreducible k-points) on 4 vCPUs (AMD EPYC), summing to 91 s.", "BoltzTraP2, band interpolation and Boltzmann transport (18 atoms, 26 bands, 6,552 irreducible k-points): 2.5 min on 32 vCPUs (Intel Xeon).", "Together these used 20 vCPU-hours."]}}